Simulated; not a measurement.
{"formula": "BaCaMgSbP", "space_group": "Cmc2_1", "property": "point defect", "of": {"defect": "Al on Mg's site"}, "method": {"name": "HSE06 supercell at one k-point, with the atoms held where r²SCAN+rVV10 left them after a search in PBEsol, and corrected for its size", "program": "VASP 6.6.1, with our DFT code for the band gap and the permittivities, and pydefect 0.10.1 for the correction"}, "notes": ["Charges from +1 to −1 were calculated, in a supercell of 50 atoms whose images lie 11.8 Å apart. There, at one mean-value k-point, away from Γ, VASP relaxed ten defect structures with PBEsol, and then, with r²SCAN+rVV10, the best at each charge that the defect held. A relaxation stops, often at its first step in the second functional, once it is predicted to gain under 4 meV more in the first or 8 meV in the second, and that gain is counted. One that runs out of steps may have up to 50 meV left. The size correction (after Kumagai and Oba) uses a static permittivity of 13.8 to 16.6 by axis.", "Only the nearest neighbours are listed, so longer bonds may be left out.", "A shallow level's depth isn't the hybrid's own, since the model takes its mass and permittivity from the study in r²SCAN.", "The remaining notes are on the crystal's structure and ground state.", "Without spin–orbit coupling, a narrow gap in r²SCAN+rVV10 of a compound of Sb, Te, Hg or Tl can be too wide as well as too narrow."], "caution": "Some of these results are doubtful; see the notes after them.", "structure": {"cell": {"a": 4.514, "b": 17.364, "c": 7.668}, "sites": [["Ba", "4a", 0, 0.2166, 0], ["Ca", "4a", 0, 0.0333, 0.3654], ["Mg", "4a", 0, 0.4073, 0.1951], ["Sb", "4a", 0, 0.4344, 0.5741], ["P", "4a", 0, 0.1574, 0.6087]], "relaxed_in": "r²SCAN+rVV10", "starting_structure": "a calculated one from the Open Quantum Materials Database"}, "values": {"host_band_gap_eV": 1.3, "stable_charges": [1, 0], "transition_levels": [{"charges": "+1/0", "above_valence_band_eV": 1.28, "below_conduction_band_eV": 0.02, "kind": "shallow donor"}]}, "ground_state": {"method": "r²SCAN+rVV10", "program": "our DFT code", "energy_above_hull_meV_per_atom": 21, "magnetic_order": "none"}, "notes_on_the_results": {"notes": ["VASP then ran HSE06 on three of the defect's structures and on the perfect cell, with the atoms held. Those are the states that were stable in r²SCAN or might become so, and the hybrid hasn't tested any other charge. The valence-band top is the perfect cell's highest level, moved by r²SCAN's step from its k-point to the true top, and the gap of 1.3 eV is HSE06's by our DFT code. These values leave out spin–orbit coupling, which narrows the ground state's gap by 0.08 eV.", "As the Fermi level rises through the gap, the defect's charge goes from +1 to 0. (+1/0) is shallow: no deeper state of its electron was found, and a hydrogen-like model with a calculated band mass of 0.35 free-electron masses binds it by roughly 0.02 eV. No negative state was found to be stable in the gap.", "Counting from the valence-band top, the study from r²SCAN+rVV10's energies, in the same gap, has (+1/0) shallow, about 0.02 eV from the conduction-band bottom by a hydrogen-like model.", "At a charge of +1, it has 2 P at 2.44 Å and 2 Sb at 2.79 to 2.82 Å, where Mg had 2 P at 2.61 Å and 2 Sb at 2.90 to 2.94 Å.", "At a charge of −1 the extra electrons spread widely from each of the search's usual starting structures that settled in PBEsol, whose conduction band lies too low. So four distorted starting structures were relaxed again at a k-point where that band lies 0.14 eV higher. The lowest structure that kept those electrons localised gave no such state back at the usual k-point, with its atoms held. A DX centre isn't ruled out."], "on_the_method": {"known_error": "Twenty donors' levels were 0.13 eV from measured ones on average, but the eight deeper than 0.1 eV were 0.3 off and the worst 1.2."}}, "run_times": {"this_property": ["Our DFT code, r²SCAN single point, 2 runs (10 atoms): 9 s (36 k-points) and 18 s (160 k-points) on 4 vCPUs (AMD EPYC).", "Our DFT code, r²SCAN single point with band energies, 2 runs (10 atoms, 36 k-points): 15 s (bands at 17 k-points) and 26 s (bands at 62 k-points) on 4 vCPUs (AMD EPYC).", "Our DFT code, HSE06 single point with band energies (10 atoms, 48 k-points, bands at 1 k-point): 1.9 min on 16 vCPUs (Intel Xeon).", "Our DFT code, r²SCAN single point with band energies (10 atoms, 80 k-points, bands at 4 k-points): 23 s on 4 vCPUs (Intel Xeon).", "Our DFT code, r²SCAN DFPT Γ-point phonons, permittivity and Born charges with their ground state (10 atoms, 80 k-points, 270-point k-mesh for the density and further k-points of its own for the field's response): 2.5 min on 16 vCPUs (Intel Xeon).", "pydefect, finite-size charge corrections, 12 runs: 1 to 3 s each on 4 vCPUs (AMD EPYC), summing to 24 s.", "Its runs, timed or not, include those on the perfect crystal, and the semilocal search for the defect's structures."]}}